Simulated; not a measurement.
{"formula": "Co6Ge2P", "space_group": "P-62m", "property": "orbital make-up of the electronic states", "method": {"name": "r²SCAN, with Löwdin's projections of the states", "program": "our DFT code", "known_error": "In our tests on 61 crystals, our DFT code and VASP agreed within 0.05 eV on a centre and 1 point on a share nine times in ten, but another choice of orbitals often changes a share by 10 to 60% of itself, and typically moves a centre by 0.1 eV, or by 0.3 for an early metal's d and 0.7 for a metal's p."}, "notes": ["Our DFT code projects the states on free atoms' orbitals, made orthogonal by Löwdin's method, and our own script averages over energy, so counts and shares are approximate.", "A shell's centre is the mean energy of the middle 80% of its filled states, over all its element's atoms, and its marks are the means around their 10% and 90% points. Its count includes its share of the bonds, so a formally empty shell has one too.", "Energies are from the Fermi level, and states are counted down to −12 eV, or −17 for Ge 4s, Ge 4p and P 3p. A shell may have gaps between its marks, so its centre is a mean and needn't be a level. Weight in a distant band can pull a mark far out, and the centre too.", "Densities of states are of both spins, and are converged to about 5%, except beside narrow peaks and in dips. Those at the Fermi level are averaged over about 0.1 eV, so beside a steep edge they take in its tail.", "The rest of the states lies in shells that aren't named, such as most elements' outer s, or in no orbital, as between the atoms. Most metals' empty p shells aren't projected on, so their neighbours' counts and shares take in part of that weight.", "The remaining notes are on the crystal's structure and ground state.", "r²SCAN puts the magnetic metals Cr, Fe and Co too low in energy beside many of their compounds, so one that has been made can seem unstable, most of all where that element is among its competing phases.", "r²SCAN can give a metal moments that are too large, or that the real one lacks, and can choose the wrong order."], "caution": "The crystal's structure or ground state is in some doubt; see the notes after the results.", "structure": {"cell": {"a": 5.932, "c": 3.383}, "sites": [["Co", "3f", 0.2434, 0, 0], ["Co", "3g", 0.6085, 0, 0.5], ["Ge", "2c", "1/3", "2/3", 0], ["P", "1b", 0, 0, 0.5]], "relaxed_in": "r²SCAN", "starting_structure": "a guess, made by putting other elements into another crystal's structure, and relaxing or resizing it with learned potentials"}, "values": {"filled_shells": {"Co 3d": {"electrons_per_atom": 7.9, "centre_eV": -2.3, "lower_mark_eV": -4.6, "upper_mark_eV": -0.8}, "Ge 4s": {"electrons_per_atom": 1.4, "centre_eV": -10.04, "lower_mark_eV": -11.5, "upper_mark_eV": -5.4}, "Ge 4p": {"electrons_per_atom": 3.2, "centre_eV": -4.5, "lower_mark_eV": -7.3, "upper_mark_eV": -1.8}, "P 3p": {"electrons_per_atom": 3.7, "centre_eV": -6.11, "lower_mark_eV": -7.6, "upper_mark_eV": -3.0}}, "states_at_the_fermi_level_per_eV_per_atom": 0.31, "mean_states_per_eV_per_atom_in_ranges_from_the_fermi_level": {"−1.5 to 0 eV": 1.2, "−0.3 to 0 eV": 0.36, "0 to 0.3 eV": 0.5, "0 to 1.5 eV": 0.59}, "shares_at_the_fermi_level_percent": {"Co 3d": 86, "Ge 4p": 7, "P 3p": 2, "Ge 4s": 1, "the rest": 3}, "states_at_the_fermi_level_per_eV_per_atom_of_its_element": {"Co 3d": 0.4, "Ge 4s": 0.02, "Ge 4p": 0.096, "P 3p": 0.058}}, "ground_state": {"method": "r²SCAN", "program": "our DFT code", "energy_above_hull_meV_per_atom": 81, "magnetic_order": "ferromagnetic"}, "notes_on_the_results": {"notes": ["Within 1.5 eV of the Fermi level the density of states, per eV and atom and averaged over about 0.1 eV, is highest (2.40) at −1.45 eV. It stays above half of that from −1.88 to −0.68 eV, which reaches beyond those 1.5 eV. Within 1.5 eV of the Fermi level it is lowest (0.22) at +1.05 eV.", "The remaining notes are on the crystal's structure and ground state.", "A distortion to a lower symmetry strains the crystal by up to 0.5% and shifts atoms by up to 0.03 Å, which is averaged out in the structure that is given."]}, "run_times": {"this_property": ["Our DFT code, r²SCAN single point with density of states (9 atoms, 539 k-points, 3,211-point k-mesh for the density of states, spin-polarised): 4.5 min on 16 vCPUs (AMD EPYC)."]}}